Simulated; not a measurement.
{"material": "amorphous SiO₂/largely crystalline HfO₂ with an oxide layer of 75% Tl and 25% Ti", "family": "dipole layers between amorphous silica and largely crystalline hafnia", "design": {"dopant": "Tl", "codopant": "Ti", "share": 25}, "added_cations_1e14_per_cm2": {"Ti": 1.81, "Tl": 5.44}, "method": "Learned potentials made this structure. NEP89 quenched the two films, and PET-MAD relaxed them, and then, with every mass set to 25 u, melted the middle of the stack at 5000 K, held it at 3200 K for 4.5 ps, cooled it to 1400 K in 9 ps and then to 100 K, and relaxed it. r²SCAN at 500 eV (PAW, Γ point, dipole correction) then relaxed it for up to 12 steps, towards 0.12 eV/Å. Atoms tagged 0 stayed where the potentials put them, and those tagged 2 moved as one body. The undoped stacks' and crystalline oxides' values were calculated beforehand in the DFT code, with the same PAW files. A threshold shift is the vacuum step of a blank, which is the same stack with a layer of HfO₂, less this stack's.", "check_against_measurements": "This method missed its check: for six elements, differences between mean shifts were 0.32 V off, where 0.25 was allowed and predicting no change gives 0.44. That supports a large change's direction, and not its size. The other quantities are unchecked. Measured with Ti alone, in other stacks: about +0.25 V for 1 nm of its oxide (Maeng et al., Applied Physics Letters 96, 082905, 2010). No measured shift was compared for Tl.", "limits": "There is no silicon channel, gate metal or fixed charge, and the layer was put at the interface by hand. The potentials have no explicit long-range electrostatics. PET-MAD's energies favour large dipoles more than r²SCAN's do, so it probably exaggerates differences between layers. The slab's free faces can set its gap. The melt's height is fixed by an assumed volume for each oxide, which the added thickness mostly repeats.", "note": "This is one small glass. Its step scatters from glass to glass by 0.6 to 1.2 V, depending on the layer, so only the mean of many is a prediction. A state's shares are as the DFT code divides it among the atoms, and another division would give other shares.", "zero_of_the_shifts": "The blank only adds HfO₂ to HfO₂, which should shift nothing, yet its vacuum step lies 0.26 ± 0.05 V from that of the stack with no layer, for an unknown cause. So the zero of these shifts is unsure by about that much, and those from the blank were mostly more negative than the measured ones.", "threshold_shift_of_all_cells_V": {"mean": -0.962, "standard_error": 0.072, "cells": 125, "mean_from_the_stack_with_no_layer": -0.69}, "r2SCAN": {"vacuum_step_hafnia_less_silica_eV": -0.846, "slab_gap_eV": 2.993, "highest_filled_state_shares": {"Si": 0.04, "O": 0.69, "Hf": 0.0, "Tl": 0.27, "Ti": 0.0}, "lowest_empty_state_shares": {"Si": 0.01, "O": 0.22, "Hf": 0.06, "Tl": 0.01, "Ti": 0.7}, "threshold_shift_V": -0.421, "largest_force_left_eV_per_angstrom": 0.086, "dopants": {"Ti": {"effective_coordination_number": 4.26, "oxygen_bond_angstrom": 1.855, "share_of_its_oxygens_on_Si": 0.38, "share_of_its_oxygens_on_Hf": 0.62}, "Tl": {"effective_coordination_number": 3.05, "oxygen_bond_angstrom": 2.646, "share_of_its_oxygens_on_Si": 0.68, "share_of_its_oxygens_on_Hf": 0.47}}, "Si_O_Si_bridges": 41, "oxygens_on_one_Si": 14, "O_O_bonds": 0}, "structure_from_the_learned_potentials": {"cell_angstrom": [10.5, 10.5, 29.0], "elements": "Si O Si O O O O O O Si O O Si O O O Si O O O Si O O O Si O O O O O Si O Si Si Si Si Si Si O O O O O Si Si O O O Si O O Si O Si Si O O Si O Si O O O O Si O O O O O Si O O O O Hf O O O O Hf O O Hf O Hf Hf O O O O O Hf O Hf O Hf O Hf Hf Hf O Hf O Hf O Hf O Hf O O Hf O O Hf O Hf O O O O O O Hf Hf Hf Hf O O O O Hf O O O O O O O O O Hf O O O O O Tl Ti Tl O Ti Tl Tl Tl O O O Tl", "tags": "110101100111101110000000111110101111000111001001001010011001101110010001122221121222121211112112111212122211222112112211121112211222222211112212111111111111111", "positions_angstrom": [[10.04, 5.901, 16.01], [7.175, 5.628, 12.722], [9.562, 9.841, 6.463], [1.901, 3.677, 17.843], [8.583, 8.67, 5.855], [0.994, 2.044, 12.13], [3.629, 2.601, 11.351], [3.155, 3.699, 8.018], [9.185, 4.072, 5.758], [1.526, 3.529, 16.22], [4.218, 0.007, 9.717], [9.329, 6.644, 11.541], [6.439, 8.116, 9.49], [2.905, 9.26, 7.75], [4.846, 8.054, 9.074], [5.882, 3.101, 10.035], [3.601, 9.12, 9.152], [1.441, 1.63, 7.454], [7.373, 2.01, 5.937], [2.531, 6.176, 7.468], [7.741, 3.559, 6.389], [5.068, 5.57, 7.748], [2.299, 7.861, 5.527], [6.284, 1.317, 8.209], [2.014, 2.936, 11.33], [1.426, 2.908, 9.766], [6.9, 7.043, 10.585], [4.574, 5.279, 12.468], [5.622, 0.999, 11.743], [8.574, 0.166, 7.48], [5.244, 10.175, 10.95], [7.752, 3.458, 8.045], [2.871, 8.565, 11.838], [7.11, 2.422, 9.165], [5.912, 4.768, 13.25], [5.244, 2.551, 11.415], [7.122, 0.737, 6.952], [2.515, 6.272, 5.85], [0.587, 4.054, 7.473], [1.842, 9.213, 12.85], [5.978, 3.224, 12.701], [3.537, 5.553, 9.907], [2.121, 0.061, 5.549], [1.067, 1.28, 5.885], [8.191, 9.225, 14.167], [4.037, 5.784, 5.373], [10.129, 0.573, 5.55], [2.463, 8.701, 10.24], [3.575, 5.255, 8.302], [0.416, 9.106, 6.974], [6.019, 4.64, 14.86], [7.108, 8.424, 6.554], [7.694, 8.23, 12.954], [5.492, 5.781, 6.187], [1.964, 9.177, 6.424], [4.411, 9.162, 11.94], [7.46, 0.15, 14.104], [1.657, 3.068, 8.19], [7.347, 8.009, 8.113], [3.278, 5.55, 11.538], [2.921, 4.116, 15.666], [6.373, 9.893, 6.394], [2.78, 6.977, 12.067], [0.232, 4.443, 15.924], [7.829, 6.935, 11.971], [0.985, 2.749, 5.176], [1.237, 5.369, 5.302], [8.27, 1.956, 10.138], [6.233, 7.219, 5.921], [6.572, 4.59, 5.861], [0.334, 4.105, 5.873], [6.58, 9.54, 10.283], [0.55, 9.931, 19.281], [2.341, 8.236, 22.004], [0.578, 3.302, 23.819], [4.09, 7.122, 22.291], [5.836, 5.716, 21.805], [2.67, 8.875, 18.659], [0.322, 7.117, 20.071], [7.594, 0.496, 23.756], [5.743, 8.94, 19.942], [4.086, 3.306, 23.817], [0.584, 0.493, 23.762], [4.084, 1.871, 22.292], [7.961, 3.518, 17.108], [0.59, 7.119, 22.297], [9.156, 6.024, 19.546], [7.582, 3.305, 23.815], [7.284, 6.334, 17.861], [10.277, 4.317, 19.43], [4.762, 6.607, 16.575], [2.345, 6.753, 17.468], [9.332, 4.455, 23.392], [0.611, 9.302, 16.586], [5.887, 5.56, 19.567], [2.328, 0.459, 21.807], [9.088, 0.001, 19.727], [5.882, 8.85, 17.844], [8.822, 3.054, 18.874], [2.332, 4.454, 23.392], [2.488, 0.256, 19.706], [5.834, 2.987, 21.997], [2.144, 3.596, 19.841], [4.082, 5.746, 23.758], [0.58, 1.869, 22.29], [4.096, 8.554, 23.819], [0.846, 8.031, 18.336], [8.932, 8.796, 18.286], [5.835, 4.456, 23.386], [7.59, 8.555, 23.817], [5.84, 8.239, 21.996], [3.806, 8.23, 17.081], [0.877, 1.922, 20.169], [9.333, 5.715, 21.812], [0.698, 0.663, 17.206], [7.644, 4.472, 19.741], [9.343, 9.707, 23.388], [9.344, 8.237, 22.004], [7.426, 6.982, 20.226], [7.524, 9.587, 20.29], [7.94, 1.736, 20.088], [0.595, 8.552, 23.824], [1.018, 2.041, 15.814], [3.628, 5.127, 17.285], [1.083, 8.668, 14.647], [7.585, 1.871, 22.286], [5.843, 9.704, 23.387], [10.053, 6.466, 17.579], [4.695, 7.2, 19.996], [5.837, 0.462, 21.805], [7.581, 5.748, 23.764], [7.59, 7.122, 22.292], [4.087, 0.496, 23.761], [2.331, 2.983, 22.007], [9.338, 0.462, 21.801], [2.326, 5.711, 21.809], [7.77, 8.498, 15.604], [9.458, 1.238, 18.035], [3.744, 4.811, 19.388], [4.4, 10.277, 19.825], [0.584, 5.744, 23.769], [2.341, 9.704, 23.393], [5.567, 4.471, 17.759], [9.332, 2.989, 21.999], [3.558, 2.165, 20.097], [0.376, 6.9, 15.054], [2.98, 8.882, 15.464], [5.262, 0.819, 14.555], [7.556, 8.129, 17.332], [5.394, 1.791, 18.374], [2.474, 0.97, 17.869], [7.016, 4.906, 16.436], [9.347, 3.968, 11.44], [9.186, 1.949, 14.101], [10.462, 7.192, 9.587], [9.805, 9.497, 14.132], [8.492, 5.71, 15.6], [2.046, 4.52, 11.783], [10.131, 0.428, 10.704]]}, "structure_after_r2SCAN": {"cell_angstrom": [10.5, 10.5, 29.0], "elements": "Si O Si O O O O O O Si O O Si O O O Si O O O Si O O O Si O O O O O Si O Si Si Si Si Si Si O O O O O Si Si O O O Si O O Si O Si Si O O Si O Si O O O O Si O O O O O Si O O O O Hf O O O O Hf O O Hf O Hf Hf O O O O O Hf O Hf O Hf O Hf Hf Hf O Hf O Hf O Hf O Hf O O Hf O O Hf O Hf O O O O O O Hf Hf Hf Hf O O O O Hf O O O O O O O O O Hf O O O O O Tl Ti Tl O Ti Tl Tl Tl O O O Tl", "tags": "110101100111101110000000111110101111000111001001001010011001101110010001122221121222121211112112111212122211222112112211121112211222222211112212111111111111111", "positions_angstrom": [[9.66, 5.985, 15.699], [7.108, 5.541, 12.646], [9.562, 9.841, 6.463], [1.393, 3.77, 17.519], [8.583, 8.67, 5.855], [0.948, 2.019, 12.119], [3.561, 2.549, 11.321], [3.155, 3.699, 8.018], [9.185, 4.072, 5.758], [1.102, 3.574, 15.889], [4.191, -0.072, 9.692], [9.262, 6.695, 11.554], [6.407, 8.039, 9.462], [2.905, 9.26, 7.75], [4.828, 7.984, 9.021], [5.774, 3.11, 9.949], [3.589, 9.04, 9.13], [1.441, 1.63, 7.454], [7.373, 2.01, 5.937], [2.531, 6.176, 7.468], [7.741, 3.559, 6.389], [5.068, 5.57, 7.748], [2.299, 7.861, 5.527], [6.284, 1.317, 8.209], [1.959, 2.912, 11.313], [1.388, 2.918, 9.754], [6.854, 6.89, 10.475], [4.508, 5.268, 12.372], [5.573, 0.972, 11.646], [8.574, 0.166, 7.48], [5.193, 10.11, 10.935], [7.752, 3.458, 8.045], [2.752, 8.538, 11.778], [7.068, 2.445, 9.162], [5.816, 4.716, 13.142], [5.172, 2.511, 11.322], [7.122, 0.737, 6.952], [2.515, 6.272, 5.85], [0.587, 4.054, 7.473], [1.618, 9.252, 12.626], [5.913, 3.182, 12.598], [3.465, 5.579, 9.892], [2.121, 0.061, 5.549], [1.067, 1.28, 5.885], [7.877, 9.262, 13.922], [4.037, 5.784, 5.373], [10.129, 0.573, 5.55], [2.43, 8.589, 10.169], [3.575, 5.255, 8.302], [0.416, 9.106, 6.974], [5.775, 4.546, 14.74], [7.108, 8.424, 6.554], [7.402, 8.184, 12.787], [5.492, 5.781, 6.187], [1.964, 9.177, 6.424], [4.285, 9.166, 11.95], [6.992, 0.096, 13.93], [1.657, 3.068, 8.19], [7.347, 8.009, 8.113], [3.182, 5.548, 11.511], [2.548, 4.088, 15.381], [6.373, 9.893, 6.394], [2.687, 6.963, 12.094], [-0.119, 4.556, 15.522], [7.725, 6.862, 11.897], [0.985, 2.749, 5.176], [1.237, 5.369, 5.302], [8.169, 1.992, 10.197], [6.233, 7.219, 5.921], [6.572, 4.59, 5.861], [0.334, 4.105, 5.873], [6.523, 9.427, 10.314], [0.09, 10.058, 18.956], [1.783, 8.406, 21.671], [0.02, 3.472, 23.486], [3.532, 7.292, 21.958], [5.277, 5.886, 21.472], [2.22, 8.974, 18.337], [-0.176, 7.322, 19.784], [7.036, 0.665, 23.423], [5.28, 9.02, 19.578], [3.528, 3.476, 23.485], [0.026, 0.663, 23.429], [3.525, 2.041, 21.96], [7.785, 3.649, 17.007], [0.032, 7.289, 21.965], [8.676, 6.218, 19.219], [7.023, 3.475, 23.482], [6.93, 6.417, 17.596], [9.97, 4.611, 19.272], [4.341, 6.626, 16.253], [1.942, 6.797, 17.2], [8.774, 4.625, 23.059], [0.17, 9.382, 16.284], [5.445, 5.636, 19.294], [1.77, 0.629, 21.474], [8.622, 0.116, 19.435], [5.468, 8.928, 17.486], [8.605, 3.158, 18.825], [1.773, 4.624, 23.06], [2.039, 0.342, 19.371], [5.275, 3.157, 21.664], [1.591, 3.799, 19.51], [3.524, 5.916, 23.426], [0.021, 2.039, 21.957], [3.538, 8.724, 23.486], [0.42, 8.121, 18.028], [8.532, 8.786, 18.078], [5.276, 4.626, 23.054], [7.031, 8.725, 23.484], [5.282, 8.409, 21.663], [3.407, 8.24, 16.825], [0.116, 2.159, 19.822], [8.774, 5.885, 21.479], [0.18, 0.749, 16.91], [7.292, 4.617, 19.482], [8.784, 9.877, 23.055], [8.785, 8.407, 21.671], [6.889, 7.15, 19.906], [7.008, 9.763, 19.931], [7.434, 1.874, 19.799], [0.036, 8.722, 23.492], [0.522, 2.107, 15.514], [3.225, 5.158, 16.974], [0.706, 8.753, 14.381], [7.027, 2.041, 21.953], [5.284, 9.874, 23.055], [9.68, 6.538, 17.262], [4.234, 7.283, 19.527], [5.279, 0.632, 21.472], [7.022, 5.917, 23.432], [7.031, 7.292, 21.959], [3.528, 0.665, 23.428], [1.773, 3.153, 21.674], [8.78, 0.632, 21.468], [1.768, 5.881, 21.476], [7.598, 8.534, 15.38], [8.949, 1.326, 17.758], [3.257, 4.878, 19.085], [3.942, 10.366, 19.478], [0.026, 5.914, 23.436], [1.783, 9.874, 23.06], [5.186, 4.544, 17.526], [8.774, 3.159, 21.666], [2.966, 2.252, 19.791], [-0.028, 7.007, 14.74], [2.602, 8.949, 15.219], [4.623, 0.546, 14.317], [7.167, 8.202, 17.061], [5.001, 1.885, 18.158], [1.944, 1.1, 17.576], [6.753, 4.92, 16.292], [9.351, 3.826, 11.484], [8.293, 2.13, 14.131], [10.366, 6.949, 9.56], [9.47, 9.634, 13.777], [8.108, 5.775, 15.327], [1.979, 4.499, 11.756], [10.118, 0.278, 10.939]]}, "run_times": ["melt and quench of 2 cells with the learned potential PET-MAD, 64 runs (159 atoms): 1,997 to 5,311 s each on 4 vCPUs (AMD EPYC, Intel Xeon).", "r²SCAN relaxation, 125 runs (159 atoms): 112 to 1,273 s each on 16 vCPUs (AMD EPYC, Intel Xeon).", "HSE06 single point, 4 runs (159 atoms): 459 to 720 s each on 16 vCPUs (AMD EPYC)."]}